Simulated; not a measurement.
{"formula": "MoAl12", "space_group": "Im-3", "property": "surface energy and work function", "of": {"face": "(1 0 0)", "termination": "4 Al, with MoAl4 at 1.43 Å beneath it as cut"}, "method": {"name": "r²SCAN on a slab", "program": "dft", "known_error": "In our r²SCAN tests, work functions were 0.2 eV too low on average and up to 0.7 (37 faces of 16 crystals), and five elements' mean surface energies within 21% of measurement; compounds' are untested."}, "notes": ["The surface stress is rough: in our test on one face of a metal, it went from 0.8 to 1.9 N/m with the mesh and the thickness.", "The cut breaks 42.3 Al–Al (2.77 to 2.86 Å) and 7.0 Mo–Al (2.71 Å) bonds per nm², for the two new faces together.", "The slab is bare and stoichiometric. A learned potential (PET-OMat) chose its cut and starting positions, from which r²SCAN relaxed it. A reconstruction may have been missed, and no other thickness was tried."], "structure": {"cell": {"a": 7.536}, "sites": [["Mo", "2a", 0, 0, 0], ["Al", "24g", 0, 0.1867, 0.3073]], "relaxed_in": "r²SCAN", "starting_structure": "a calculated one from the Materials Project", "slab": {"atoms": 39, "thickness_A": 11.3, "surface_cell": {"a": 7.54, "b": 7.54, "gamma": 90.0}}}, "values": {"surface_energy_J_per_m2": 1.26, "work_function_eV": 4.11, "tensile_surface_stress_averaged_over_directions_N_per_m": 0.8, "outer_atoms_move_out_from_slab_middle_A": {"Al": -0.21}}, "ground_state": {"method": "r²SCAN", "program": "dft", "energy_above_hull_meV_per_atom": 15, "magnetic_order": "none"}, "run_times": {"this_property": ["The learned potential PET-OMat, first guess at the structure, which DFT may not use (13 atoms): 9 s on 4 vCPUs (Intel Xeon).", "The learned potential PET-OMat, screening and relaxations of candidate slabs, 4 runs: from 31 s (at most 112 atoms, 1 face) to 2.4 min (at most 112 atoms, 8 faces) on 16 vCPUs (Intel Xeon), summing to 4.9 min.", "r²SCAN relaxation in a fixed cell, 5 runs (cell with vacuum): from 24 s (26 atoms, 36 k-points, 5 steps) to 11 min (52 atoms, 24 k-points, 16 steps) on 16 vCPUs, summing to 17 min.", "r²SCAN single point, 8 runs: from 13 s (13 atoms, 1,152 k-points) to 76 s (52 atoms, 54 k-points, cell with vacuum) on 16 vCPUs, summing to 4.7 min.", "Together these used 7.1 vCPU-hours.", "These runs were for 5 cuts of its faces together."]}}